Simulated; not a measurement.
{"material": "Pm-3m RuAl(100) on I4/mmm TiAl₃(001)", "family": "joints between two conductors", "design": {"substrate": "TiAl3", "film": "RuAl", "fit": 1}, "method": "One abrupt interface between two stoichiometric slabs in vacuum, at 0 K, with the film strained to the substrate. Indices are on the axes of each space group's standard setting. Each crystal was relaxed beforehand in r²SCAN+rVV10 in VASP. The learned potential PET-MAD ranked its faces and endings, and with D3 chose the arrangement, and but for magnetic metals and some other magnets set the film's thinning and inner displacements and each slab's far face, which DFT holds as they are. r²SCAN+rVV10 in our DFT code (PAW, 480 eV, dipole correction) relaxed up to 6 Å on each side of the interface, and the same atoms of each slab alone, for up to three pairs of endings. The values are those of the pair with the highest work of separation less the cost of its two cuts, which is the potential's less what the bare slabs gain in DFT.", "check_against_measurements": {"summary": "The works were compared with published values for 30 pairs. The 6 pairs of solid elements, whose values rest on estimated surface energies, were 0.27 J/m² off (root mean square), but the 24 of a metal on a carbide, nitride or boride, mostly measured as liquid drops and then raised by 28% (the median by which the solid metals' calculated surface energies exceed their liquids' measured surface tensions), were 1.3 J/m² too high on average, and their differences hardly beat predicting none (1.15 against 1.26 J/m²). The work functions of 41 faces, nearly all of elements, were 0.31 eV off, and 0.11 eV too low on average. Works between other compounds, and the distance, are unchecked. About a fifth of the library was added after this comparison: most of its magnets, ordered alloys and semimetals, every crystal of over 24 atoms, and those with Pr, Nd or a noble gas.", "properties": {"work of separation": {"bar": "missed, with an error in a change of 1.18 J/m², against a bar of 0.45 and 1.44 for predicting no change", "least_change_taken_as_resolved": "1.45 J/m²"}, "contact potential": {"bar": "missed, with an error in a change of 0.41 eV, against a bar of 0.30 and 0.82 for predicting no change", "least_change_taken_as_resolved": "0.45 eV"}}}, "warnings": ["Nothing tests how far the two crystals would react in time, or whether this interface could be grown. Other faces, endings or oxygen contents can give very different values."], "substrate": {"formula": "TiAl3", "space_group": "I4/mmm", "lattice_lengths_A": [3.816, 3.816, 8.548], "face": "(001)", "cells_in_the_ending": 1, "outer_planes_before_relaxing": "TiAl, Al₂ at 2.1 Å", "on_the_relaxed_bare_face": "each element's outermost atom lies at a depth of 0.0 Å for Al and 0.1 Å for Ti", "bare_work_function_eV": 4.35}, "film": {"formula": "RuAl", "space_group": "Pm-3m", "lattice_lengths_A": [2.979, 2.979, 2.979], "face": "(100)", "cells_in_the_ending": 1, "outer_planes_before_relaxing": "Ru, Al at 1.5 Å, Ru at 3.0 Å", "on_the_relaxed_bare_face": "each element's outermost atom lies at a depth of 0.0 Å for Ru and 1.5 Å for Al", "note": "The lattice lengths are the unstrained crystal's, and the bare levels the strained film's.", "bare_work_function_eV": 4.54}, "fit": "8 cells of RuAl(100) on 5 of TiAl₃(001), with [01-1] along [120], in 72.8 Å² and 124 atoms; the film is strained by +1.3% and +1.3% in the plane and −0.9% along its normal", "values": {"work_of_separation_J_per_m2": 5.69, "shortest_distance_across_A": 2.29, "contact_potential_eV": 0.19}, "standard_errors": {"work_of_separation_J_per_m2": 0.17, "contact_potential_eV": 0.06, "shortest_distance_across_A": 0.05}, "definitions": {"work_of_separation_J_per_m2": "The energy to part the interface into two relaxed slabs, with the film still strained.", "shortest_distance_across_A": "The shortest distance between an atom of the substrate and one of the film.", "contact_potential_eV": "The film's work function less the substrate's, on the bare faces that join.", "standard_errors": "Rough allowances for tied endings, a field in a slab, charge in r²SCAN's bands or a semimetal's gap on the k-mesh. They aren't statistical, and leave out the method's own error."}, "search": ["the learned potential PET-MAD, with D3's dispersion, relaxed 32 placings of 4 pairs of endings, and has a work of separation of 5.70 J/m² for this one", "TiAl₃ ends, before relaxing and in one cell of its face, in TiAl, Al₂ at 2.1 Å", "RuAl ends, before relaxing and in one cell of its face, in Ru, Al at 1.5 Å, Ru at 3.0 Å"], "other_endings": ["in the same DFT with TiAl₃ ending in Al₂, TiAl at 2.1 Å, which ranks 0.31 J/m² behind: contact potential +0.30 eV and work of separation 5.36 J/m², with a bare work function of 4.23 eV for TiAl₃ and Ru–Al nearest across (its joined cell's furthest atom, of Ru, moved 0.63 Å)", "another pair of endings ties with the first, in this ranking or in the potential's alone, so its values could have come first"], "bonding": "shortest distance across 2.29 Å (Ru–Ti, the film's atom first); contacts within 1.17 times their covalent radii and 0.7 Å of both atoms' shortest: Ru–Ti 23.4 per nm² at 2.29–2.66 Å, Ru–Al 23.4 per nm² at 2.44–2.70 Å, Al–Ti 5.5 per nm² at 2.98 Å", "structure": {"cell_A": [[3.816, 7.631, 0.0], [-7.631, 3.816, 0.0], [0.0, 0.0, 35.84]], "symbols": "Al Al Ti Al Al Al Ti Al Al Al Ti Al Al Al Ti Al Al Al Ti Al Al Al Ti Al Al Al Ti Al Al Al Ti Al Al Al Ti Al Al Al Ti Al Al Al Ti Al Al Al Ti Al Al Al Ti Al Al Al Ti Al Al Al Ti Al Al Ru Al Ru Al Ru Al Ru Al Ru Al Ru Al Ru Al Ru Al Ru Al Ru Al Ru Al Ru Al Ru Al Ru Al Ru Al Ru Al Ru Al Ru Al Ru Al Ru Al Ru Al Ru Al Ru Al Ru Al Ru Al Ru Al Ru Al Ru Al Ru Al Ru Al Ru Al Ru", "substrate_atoms": 60, "positions_from_the_learned_potential_A": [[-1.91, 7.63, 6.61], [0.0, 5.72, 6.61], [0.0, 7.63, 8.65], [-1.91, 5.72, 8.71], [-0.0, 5.72, 10.8], [-1.91, 7.63, 10.8], [-1.9, 5.72, 12.93], [0.01, 7.67, 12.93], [-1.94, 7.75, 14.94], [0.12, 5.75, 14.94], [-3.03, 3.76, 17.65], [-1.9, 5.72, 16.39], [-5.73, 3.82, 6.61], [-3.82, 1.91, 6.61], [-3.81, 3.81, 8.65], [-1.91, 9.54, 8.71], [-0.0, 9.54, 10.8], [-5.72, 3.82, 10.8], [-1.93, 9.52, 12.92], [-3.82, 3.78, 12.93], [-5.71, 3.71, 14.98], [-3.82, 1.91, 15.17], [-3.88, 6.86, 17.65], [-1.73, 10.37, 17.69], [1.91, 3.82, 6.61], [-3.82, 5.72, 6.61], [-3.81, 7.63, 8.65], [-5.72, 5.72, 8.71], [-3.82, 5.72, 10.8], [1.91, 3.82, 10.8], [-5.7, 5.7, 12.92], [-3.85, 7.64, 12.93], [-5.72, 7.63, 15.17], [-3.93, 5.7, 14.94], [-7.63, 3.81, 16.8], [-6.54, 5.89, 17.69], [1.91, 7.63, 6.61], [-3.82, 9.54, 6.61], [-3.81, 11.45, 8.65], [1.91, 5.72, 8.71], [-3.82, 9.54, 10.8], [1.91, 7.63, 10.8], [1.89, 5.74, 12.92], [3.81, 7.63, 12.91], [1.9, 7.73, 14.98], [-3.92, 9.53, 14.98], [0.06, 4.59, 17.65], [2.74, 5.55, 17.69], [-1.91, 3.82, 6.61], [0.0, 1.91, 6.61], [0.0, 3.81, 8.65], [-1.91, 1.91, 8.71], [-0.0, 1.91, 10.8], [-1.91, 3.82, 10.8], [-1.89, 1.93, 12.92], [0.04, 3.81, 12.93], [-1.88, 3.7, 14.94], [0.1, 1.92, 14.98], [-0.77, 7.7, 17.64], [-2.07, 1.09, 17.69], [-2.86, 3.82, 29.23], [-4.77, 4.77, 28.0], [-2.86, 3.82, 26.43], [-4.77, 4.77, 25.0], [-2.86, 3.82, 23.53], [-4.76, 4.77, 22.06], [-2.84, 3.85, 20.63], [-4.78, 4.78, 19.06], [-0.95, 7.63, 29.23], [-2.86, 8.58, 28.0], [-0.95, 7.63, 26.43], [-2.86, 8.58, 25.0], [-0.95, 7.63, 23.53], [-2.86, 8.58, 22.06], [-0.96, 7.6, 20.63], [-2.85, 8.6, 19.06], [-1.91, 0.96, 29.23], [-3.81, 1.91, 28.0], [-1.9, 0.95, 26.43], [-3.81, 1.91, 25.0], [-1.91, 0.96, 23.54], [-3.81, 1.91, 22.07], [1.92, 8.57, 20.65], [-3.81, 1.91, 19.18], [-6.67, 5.73, 29.23], [-0.95, 2.86, 28.0], [-6.67, 5.72, 26.43], [-0.95, 2.86, 25.0], [-6.67, 5.73, 23.54], [-0.95, 2.87, 22.06], [0.95, 1.91, 20.66], [-0.96, 2.85, 19.06], [0.0, 4.77, 29.23], [-1.9, 5.72, 28.0], [0.0, 4.77, 26.43], [-1.9, 5.72, 25.0], [0.0, 4.77, 23.53], [-1.9, 5.72, 22.06], [-0.03, 4.79, 20.63], [-1.91, 5.73, 18.96], [-4.77, 9.54, 29.23], [0.96, 6.68, 28.0], [-4.77, 9.54, 26.43], [0.96, 6.68, 25.0], [-4.77, 9.53, 23.54], [0.95, 6.68, 22.06], [-4.75, 9.54, 20.66], [0.97, 6.67, 19.06], [-5.72, 2.86, 29.23], [-7.63, 3.81, 28.0], [-5.72, 2.86, 26.43], [-7.63, 3.81, 25.0], [-5.71, 2.86, 23.54], [-7.63, 3.82, 22.09], [-5.72, 2.87, 20.66], [-7.62, 3.82, 19.08], [-3.81, 6.68, 29.23], [-5.72, 7.63, 28.0], [-3.81, 6.68, 26.43], [-5.72, 7.63, 25.0], [-3.81, 6.68, 23.53], [-5.72, 7.63, 22.07], [-3.78, 6.66, 20.63], [-5.72, 7.63, 19.18]], "relaxed_positions_A": [[-1.91, 7.63, 6.61], [0.0, 5.72, 6.61], [0.0, 7.63, 8.65], [-1.91, 5.72, 8.71], [-0.0, 5.72, 10.8], [-1.91, 7.63, 10.8], [-1.91, 5.72, 12.94], [0.01, 7.66, 12.93], [-1.94, 7.75, 14.96], [0.12, 5.76, 14.96], [-3.04, 3.76, 17.67], [-1.91, 5.72, 16.42], [-5.73, 3.82, 6.61], [-3.82, 1.91, 6.61], [-3.81, 3.81, 8.65], [-1.91, 9.54, 8.71], [-0.0, 9.54, 10.8], [-5.72, 3.82, 10.8], [-1.92, 9.51, 12.91], [-3.82, 3.79, 12.93], [-5.71, 3.7, 14.98], [-3.82, 1.91, 15.16], [-3.87, 6.86, 17.67], [-1.75, 10.37, 17.71], [1.91, 3.82, 6.61], [-3.82, 5.72, 6.61], [-3.81, 7.63, 8.65], [-5.72, 5.72, 8.71], [-3.82, 5.72, 10.8], [1.91, 3.82, 10.8], [-5.7, 5.71, 12.91], [-3.84, 7.64, 12.93], [-5.72, 7.63, 15.16], [-3.93, 5.69, 14.96], [-7.63, 3.81, 16.79], [-6.55, 5.88, 17.71], [1.91, 7.63, 6.61], [-3.82, 9.54, 6.61], [-3.81, 11.45, 8.65], [1.91, 5.72, 8.71], [-3.82, 9.54, 10.8], [1.91, 7.63, 10.8], [1.88, 5.74, 12.91], [3.82, 7.63, 12.93], [1.9, 7.75, 14.98], [-3.93, 9.53, 14.98], [0.06, 4.59, 17.67], [2.74, 5.57, 17.71], [-1.91, 3.82, 6.61], [0.0, 1.91, 6.61], [0.0, 3.81, 8.65], [-1.91, 1.91, 8.71], [-0.0, 1.91, 10.8], [-1.91, 3.82, 10.8], [-1.9, 1.93, 12.91], [0.03, 3.81, 12.93], [-1.87, 3.7, 14.96], [0.12, 1.92, 14.98], [-0.77, 7.69, 17.67], [-2.06, 1.08, 17.71], [-2.86, 3.82, 29.25], [-4.77, 4.77, 28.01], [-2.86, 3.82, 26.45], [-4.77, 4.77, 25.02], [-2.86, 3.82, 23.56], [-4.76, 4.77, 22.08], [-2.85, 3.84, 20.64], [-4.78, 4.78, 19.07], [-0.95, 7.64, 29.25], [-2.86, 8.59, 28.01], [-0.95, 7.63, 26.45], [-2.86, 8.59, 25.02], [-0.95, 7.63, 23.56], [-2.85, 8.58, 22.08], [-0.96, 7.61, 20.64], [-2.85, 8.6, 19.07], [-1.91, 0.96, 29.25], [-3.81, 1.91, 28.01], [-1.9, 0.96, 26.45], [-3.81, 1.91, 25.02], [-1.92, 0.96, 23.56], [-3.81, 1.91, 22.09], [1.91, 8.57, 20.68], [-3.81, 1.91, 19.18], [-6.68, 5.73, 29.25], [-0.95, 2.86, 28.01], [-6.67, 5.73, 26.45], [-0.95, 2.86, 25.02], [-6.67, 5.74, 23.56], [-0.95, 2.87, 22.08], [0.94, 1.91, 20.68], [-0.96, 2.85, 19.07], [0.0, 4.77, 29.25], [-1.91, 5.72, 28.01], [0.0, 4.77, 26.45], [-1.9, 5.72, 25.02], [0.0, 4.77, 23.56], [-1.9, 5.73, 22.06], [-0.02, 4.78, 20.64], [-1.9, 5.72, 18.98], [-4.77, 9.54, 29.25], [0.96, 6.68, 28.01], [-4.77, 9.54, 26.45], [0.96, 6.68, 25.02], [-4.77, 9.53, 23.56], [0.95, 6.68, 22.08], [-4.75, 9.54, 20.68], [0.97, 6.67, 19.07], [-5.72, 2.87, 29.25], [-7.63, 3.82, 28.01], [-5.72, 2.86, 26.45], [-7.63, 3.82, 25.02], [-5.71, 2.86, 23.56], [-7.63, 3.82, 22.12], [-5.72, 2.88, 20.68], [-7.63, 3.82, 19.08], [-3.81, 6.68, 29.25], [-5.72, 7.63, 28.01], [-3.81, 6.68, 26.45], [-5.72, 7.63, 25.02], [-3.81, 6.68, 23.56], [-5.72, 7.63, 22.09], [-3.79, 6.67, 20.64], [-5.72, 7.63, 19.18]], "largest_force_eV_per_A": 0.05}, "run_times": ["structure search with the learned potential PET-MAD and D3 (124 atoms): 259 s on 16 vCPUs (AMD EPYC).", "r²SCAN+rVV10 relaxation of a slab in our DFT code, 5 runs (60 to 124 atoms): 20 to 114 s each on 16 vCPUs (AMD EPYC).", "r²SCAN+rVV10 single point of a slab in our DFT code, 5 runs (60 to 124 atoms): 31 to 185 s each on 16 vCPUs (AMD EPYC, Intel Xeon)."]}